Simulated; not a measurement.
{"formula": "Nd3NbO7", "space_group": "Pnma", "property": "phonon spectrum", "method": {"name": "harmonic phonons by finite displacements in r²SCAN", "program": "Our DFT code for the forces and phonopy 4.13 for the interpolation, with our own scripts for the force constants and sums", "known_error": "In our tests of r²SCAN on insulators without moments, the highest optical frequency at Γ, without any longitudinal shift, was typically 1.3% from the measured one (91 crystals) and the entropy at 298 K 1.2% (62), with nine in ten within about 6 and 4%, but one soft polar mode was 30% too low."}, "notes": ["The force constants are from frozen waves at 8 distinct wavevectors, on a superlattice that is at least 15 Å across.", "The LO–TO splitting is from Born charges and ε∞ found by perturbation theory in our DFT code with r²SCAN.", "The sums over the modes are given whether or not the crystal survives to each temperature, and leave out anharmonicity and thermal expansion.", "The sums also lack the part of the 4f electrons that are held in the core.", "An instability between the calculated wavevectors could be missed, as could a weak one to a uniform strain.", "The Debye temperature is that of a Debye spectrum with the same mean frequency, and can lie far from the usual one, which rests on the sound waves.", "The dispersion's lines are in the reciprocal axes of the conventional cell, and run from Γ up to the wave that doubles the primitive cell. A point with * is interpolated, which is least sure for the lowest branches, and can make a real mode imaginary. At ζ = 0 the longitudinal modes have their shift for that direction. Only the lowest and the highest modes are listed, and … stands for the rest.", "Wavevectors q are in the reciprocal axes of the conventional cell.", "Our tests of these vibrations against measurement had no crystal with a partly filled 4f shell in the core.", "The remaining notes are on the crystal's structure and ground state.", "Nd is calculated as trivalent, with its 4f electrons held in the core, so their moment and levels are left out. Its PAW file is pslibrary's, regenerated with an added f projector that was set by agreement with VASP.", "The gap in r²SCAN is usually too narrow, but the 4f levels that are left out, above all Pr's and Tb's, can really lie inside a wide gap, and make the real one narrower still."], "values": {"has_imaginary_modes": false, "highest_frequency_cm-1": 845, "optical_frequencies_at_gamma_cm-1": [34, 77, 78, 81, 85, 86, 89, 90, 93, 93, 93, 94, 95, 98, 100, 105, 110, 112, 121, 122, 124, 126, 129, 133, 133, 138, 138, 139, 142, 147, 154, 157, 157, 161, 162, 167, 174, 174, 183, 185, 185, 192, 195, 212, 212, 225, 235, 235, 236, 236, 244, 247, 247, 265, 266, 266, 270, 271, 277, 279, 287, 296, 300, 301, 303, 305, 307, 308, 313, 316, 325, 326, 328, 328, 335, 337, 339, 348, 350, 351, 362, 363, 366, 371, 374, 376, 388, 390, 395, 399, 400, 410, 413, 418, 420, 434, 438, 442, 443, 445, 450, 452, 454, 462, 465, 478, 499, 500, 508, 519, 525, 525, 525, 526, 528, 537, 582, 593, 596, 602, 602, 618, 656, 658, 709, 734, 739, 840, 845], "frequencies_at_zone_boundary_cm-1": {"q = (0, 1/2, 1/2)": [39, 39, 53, 53, 61, 61, 73, 73, 74, 74, 81, 81, 81, 81, 95, 95, 110, 110, 112, 112, 117, 117, 117, 117, 128, 128, 131, 131, 135, 135, 150, 150, 150, 150, 159, 159, 174, 174, 176, 176, 185, 185, 195, 195, 201, 201, 214, 214, 223, 223, 230, 230, 232, 232, 248, 248, 270, 270, 275, 275, 279, 279, 285, 285, 293, 293, 302, 302, 302, 302, 323, 323, 325, 325, 330, 330, 338, 338, 343, 343, 349, 349, 355, 355, 365, 365, 368, 368, 382, 382, 400, 400, 408, 408, 411, 411, 412, 412, 437, 437, 443, 443, 453, 453, 461, 461, 482, 482, 488, 488, 513, 513, 516, 516, 530, 530, 541, 541, 563, 563, 602, 602, 609, 609, 650, 650, 698, 698, 736, 736, 844, 844], "q = (1/2, 1/2, 1/2)": [39, 39, 39, 39, 75, 75, 75, 75, 89, 89, 89, 89, 96, 96, 96, 96, 109, 109, 109, 109, 122, 122, 122, 122, 134, 134, 134, 134, 142, 142, 142, 142, 171, 171, 171, 171, 177, 177, 177, 177, 193, 193, 193, 193, 206, 206, 206, 206, 208, 208, 208, 208, 253, 253, 253, 253, 266, 266, 266, 266, 289, 289, 289, 289, 301, 301, 301, 301, 315, 315, 315, 315, 332, 332, 332, 332, 337, 337, 337, 337, 353, 353, 353, 353, 374, 374, 374, 374, 384, 384, 384, 384, 405, 405, 405, 405, 421, 421, 421, 421, 448, 448, 448, 448, 463, 463, 463, 463, 509, 509, 509, 509, 516, 516, 516, 516, 568, 568, 568, 568, 610, 610, 610, 610, 659, 659, 659, 659, 806, 806, 806, 806], "q = (1/2, 0, 1/2)": [41, 41, 49, 49, 61, 61, 67, 67, 92, 92, 94, 94, 98, 98, 99, 99, 105, 105, 106, 106, 109, 109, 124, 124, 135, 135, 141, 141, 141, 141, 143, 143, 167, 167, 170, 170, 184, 184, 185, 185, 186, 186, 194, 194, 201, 201, 203, 203, 209, 209, 212, 212, 254, 254, 258, 258, 258, 258, 264, 264, 284, 284, 292, 292, 301, 301, 306, 306, 311, 311, 312, 312, 324, 324, 332, 332, 335, 335, 344, 344, 353, 353, 366, 366, 367, 367, 372, 372, 386, 386, 395, 395, 395, 395, 402, 402, 420, 420, 430, 430, 445, 445, 447, 447, 456, 456, 471, 471, 493, 493, 509, 509, 526, 526, 538, 538, 554, 554, 579, 579, 594, 594, 618, 618, 649, 649, 667, 667, 805, 805, 808, 808], "q = (0, 0, 1/2)": [41, 41, 43, 43, 57, 57, 61, 61, 68, 68, 91, 91, 94, 94, 98, 98, 107, 107, 110, 110, 121, 121, 126, 126, 126, 126, 129, 129, 131, 131, 143, 143, 153, 153, 156, 156, 158, 158, 190, 190, 192, 192, 196, 196, 204, 204, 206, 206, 226, 226, 237, 237, 238, 238, 240, 240, 274, 274, 276, 276, 279, 279, 286, 286, 288, 288, 292, 292, 303, 303, 312, 312, 320, 320, 326, 326, 339, 339, 349, 349, 352, 352, 355, 355, 365, 365, 377, 377, 387, 387, 395, 395, 402, 402, 412, 412, 417, 417, 439, 439, 442, 442, 449, 449, 454, 454, 482, 482, 500, 500, 517, 517, 520, 520, 524, 524, 537, 537, 587, 587, 589, 589, 602, 602, 671, 671, 679, 679, 736, 736, 844, 844], "q = (0, 1/2, 0)": [42, 42, 56, 56, 72, 72, 85, 85, 87, 87, 89, 89, 92, 92, 99, 99, 108, 108, 111, 111, 117, 117, 122, 122, 127, 127, 129, 129, 136, 136, 140, 140, 146, 146, 149, 149, 152, 152, 165, 165, 166, 166, 204, 204, 210, 210, 220, 220, 226, 226, 237, 237, 241, 241, 241, 241, 262, 262, 270, 270, 275, 275, 294, 294, 301, 301, 308, 308, 311, 311, 317, 317, 325, 325, 330, 330, 336, 336, 341, 341, 344, 344, 345, 345, 368, 368, 377, 377, 387, 387, 394, 394, 414, 414, 417, 417, 425, 425, 431, 431, 443, 443, 449, 449, 465, 465, 476, 476, 489, 489, 499, 499, 510, 510, 529, 529, 533, 533, 565, 565, 602, 602, 611, 611, 657, 657, 710, 710, 737, 737, 843, 843], "q = (1/2, 0, 0)": [58, 58, 64, 64, 72, 72, 90, 90, 90, 90, 94, 94, 97, 97, 104, 104, 105, 105, 111, 111, 114, 114, 121, 121, 129, 129, 134, 134, 138, 138, 147, 147, 155, 155, 155, 155, 157, 157, 163, 163, 200, 200, 202, 202, 204, 204, 205, 205, 213, 213, 217, 217, 251, 251, 256, 256, 259, 259, 261, 261, 283, 283, 290, 290, 299, 299, 308, 308, 313, 313, 317, 317, 321, 321, 339, 339, 342, 342, 348, 348, 354, 354, 359, 359, 371, 371, 375, 375, 388, 388, 396, 396, 397, 397, 407, 407, 420, 420, 435, 435, 438, 438, 443, 443, 451, 451, 473, 473, 492, 492, 505, 505, 523, 523, 530, 530, 540, 540, 583, 583, 591, 591, 614, 614, 656, 656, 671, 671, 804, 804, 814, 814], "q = (1/2, 1/2, 0)": [58, 58, 58, 58, 78, 78, 78, 78, 90, 90, 90, 90, 99, 99, 99, 99, 112, 112, 112, 112, 122, 122, 122, 122, 135, 135, 135, 135, 146, 146, 146, 146, 151, 151, 151, 151, 161, 161, 161, 161, 197, 197, 197, 197, 205, 205, 205, 205, 214, 214, 214, 214, 254, 254, 254, 254, 262, 262, 262, 262, 286, 286, 286, 286, 305, 305, 305, 305, 315, 315, 315, 315, 327, 327, 327, 327, 341, 341, 341, 341, 358, 358, 358, 358, 372, 372, 372, 372, 390, 390, 390, 390, 410, 410, 410, 410, 420, 420, 420, 420, 444, 444, 444, 444, 461, 461, 461, 461, 502, 502, 502, 502, 516, 516, 516, 516, 566, 566, 566, 566, 608, 608, 608, 608, 664, 664, 664, 664, 808, 808, 808, 808]}, "dispersion_cm-1": {"(ζ, 0, 0)": {"ζ = 0": [0, 0, 0, 34, 77, 78, 81, 85, 86, 90, 91, 93, 93, 93, 94, 95, 98, 100, "…", 709, 734, 740, 840, 845], "ζ = 1/4*": [32, 41, 49, 61, 69, 72, 81, 89, 91, 91, 93, 93, 95, 95, 98, "…", 695, 759, 772, 833, 839], "ζ = 1/2": [58, 58, 64, 64, 72, 72, 90, 90, 90, 90, 95, 95, 97, 97, 104, 104, 105, 105, 111, 111, 114, 114, 121, 121, 129, 129, 134, 134, 138, 138, "…", 614, 614, 656, 656, 671, 671, 804, 804, 814, 814]}, "(0, ζ, 0)": {"ζ = 0": [0, 0, 0, 34, 77, 78, 85, 86, 86, 89, 90, 93, 93, 93, 94, 95, 98, 100, "…", 711, 734, 739, 840, 845], "ζ = 1/4*": [24, 29, 41, 48, 76, 76, 76, 84, 86, 86, 89, 91, 93, 95, 97, "…", 711, 735, 739, 841, 845], "ζ = 1/2": [42, 42, 56, 56, 72, 72, 85, 85, 87, 87, 89, 89, 92, 92, 99, 99, 108, 108, 111, 111, 117, 117, 122, 122, 127, 127, 129, 129, 136, 136, "…", 611, 611, 657, 657, 710, 710, 737, 737, 843, 843]}, "(0, 0, ζ)": {"ζ = 0": [0, 0, 0, 34, 77, 78, 81, 85, 86, 89, 90, 93, 93, 93, 94, 96, 98, 100, "…", 709, 734, 739, 843, 845], "ζ = 1/4*": [31, 32, 33, 44, 64, 68, 69, 70, 70, 81, 90, 90, 93, 95, 100, "…", 699, 735, 738, 843, 845], "ζ = 1/2": [41, 41, 43, 43, 57, 57, 61, 61, 68, 68, 91, 91, 94, 94, 98, 98, 107, 107, 110, 110, 121, 121, 126, 126, 126, 126, 129, 129, 131, 131, "…", 602, 602, 671, 671, 679, 679, 736, 736, 844, 844]}}, "density_of_states": {"bin_width_cm-1": 50, "percent_of_modes": [2, 9, 13, 9, 8, 9, 11, 8, 8, 5, 6, 3, 2, 3, 1, 1, 2]}, "mean_frequency_cm-1": 314, "mean_frequency_by_element_cm-1": {"Nd": 138, "Nb": 253, "O": 397}, "debye_temperature_of_the_mean_frequency_K": 601, "widest_gap_cm-1": 29, "branch_groups": [{"branches": 124, "range_cm-1": [0, 620], "kinetic_energy_percent": {"O": 62, "Nd": 29}}, {"branches": 4, "range_cm-1": [649, 711], "kinetic_energy_percent": {"O": 90}}, {"branches": 4, "range_cm-1": [734, 845], "kinetic_energy_percent": {"O": 98}}], "zero_point_energy_meV_per_atom": 58.3, "vibrational_free_energy_meV_per_atom": {"50 K": 58, "100 K": 56, "200 K": 45, "298 K": 25, "600 K": -71, "1000 K": -256}, "vibrational_entropy_J_per_K_mol_atoms": {"50 K": 1.9, "100 K": 6.3, "200 K": 15.2, "298 K": 22.5, "600 K": 38.0, "1000 K": 50.2}, "isochoric_heat_capacity_J_per_K_mol_atoms": {"50 K": 3.8, "100 K": 9.2, "200 K": 16.6, "298 K": 20.1, "600 K": 23.5, "1000 K": 24.4}, "isochoric_specific_heat_at_298_K_J_per_g_K": 0.347, "mean_on_site_force_constant_N_per_m": {"Nd": 208, "Nb": 469, "O": 174}, "rms_displacement_along_one_axis_at_298_K_Å": {"Nd": 0.073, "Nb": 0.065, "O": 0.096}, "rms_displacement_along_one_axis_at_0_K_Å": {"Nd": 0.033, "Nb": 0.032, "O": 0.059}, "rms_displacement_by_axis_at_298_K_Å": {"Nd": {"a": 0.069, "b": 0.068, "c": 0.082}, "Nb": {"a": 0.058, "b": 0.059, "c": 0.076}, "O": {"a": 0.081, "b": 0.091, "c": 0.114}}}, "structure": {"cell": {"a": 7.61, "b": 10.947, "c": 7.678}, "sites": [["Nd", "4c", 0.0125, 0.25, 0.2069], ["Nd", "8d", 0.2497, 0.5246, 0.046], ["Nb", "4c", 0.0038, 0.25, 0.7468], ["O", "4c", 0.2465, 0.25, 0.671], ["O", "8d", 0.0365, 0.1275, 0.9474], ["O", "8d", 0.0435, 0.615, 0.4064], ["O", "8d", 0.2438, 0.6176, 0.7723]], "relaxed_in": "r²SCAN", "starting_structure": "a calculated one from the Materials Project"}, "ground_state": {"method": "r²SCAN", "program": "our DFT code", "energy_above_hull_meV_per_atom": 0, "magnetic_order_without_4f_moments": "none"}, "notes_on_the_results": {"notes": ["The optical frequencies at Γ are without the shift of the longitudinal modes, which takes none above the highest.", "The zone's boundary is listed only where a wave doubles the cell. The softest mode there has 63% of its kinetic energy on Nd, 24% on O and 13% on Nb, and moves the atoms mostly along c. O moves furthest."]}, "run_times": {"this_property": ["Our DFT code, r²SCAN single point, 159 runs: from 39 s to 4.5 min (both of those: 88 atoms, 16 k-points) on 16 vCPUs, summing to 5.4 h.", "Our DFT code, r²SCAN DFPT permittivity and Born charges with their ground state (44 atoms, 3×3×3 k-mesh, 4×4×4 k-mesh for the field's response in a reduced basis): 10 min on 16 vCPUs (Intel Xeon).", "phonopy, phonon spectrum and thermal properties from given force constants (44 atoms): 9 s on 4 vCPUs (AMD EPYC).", "phonopy, phonon density of states from given force constants (44 atoms): 3 s on 4 vCPUs (AMD EPYC).", "phonopy, phonon dispersion from given force constants (44 atoms): 2 s on 4 vCPUs (AMD EPYC).", "Together these used 89 vCPU-hours."]}}